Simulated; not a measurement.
{"property": "adsorption energy", "adsorbate": "SiH4", "adsorbate_name": "silane", "adsorbate_formula": "H4Si", "surface": "bare Rh(111)", "series": ["Adsorption of the hydrides of Si, P, S and Cl on bare Rh(111), changing the element", "Adsorption of the chlorosilanes on bare Rh(111), changing the number of Cl", "Adsorption of the dimethylaminosilanes on bare Rh(111), changing the number of amino groups", "Adsorption of SiHx on bare Rh(111), changing the number of H", "Adsorption of the compounds SiX4 on bare Rh(111), changing the ligands", "Adsorption of the compounds MH4 on bare Rh(111), changing the central atom M", "Adsorption of SiH4 on the close-packed faces of bare metals, changing the metal"], "definition": "The energy of the slab with one adsorbate, less those of the relaxed clean slab and the free adsorbate, so that a negative one means binding. It has no zero-point, thermal or spin–orbit term.", "method": "Plane-wave PAW DFT, with a dipole correction and Gaussian smearing of 0.2 eV, extrapolated to none. r²SCAN+rVV10 relaxed the slabs at a cutoff of 570 eV with a shifted 2×2 mesh, and their energies are single points with a Γ-centred 3×3 mesh. rev-vdW-DF2, vdW-DF2 and RPBE each relaxed the lowest structure and its references again, with no search of its own (so a looser form may be lower in it) and with the slab scaled to its own lattice, at 510 eV (570 for vdW-DF2). The free adsorbate is in a box, at Γ with 0.01 eV of smearing. The DFT code's cutoffs are the middle of a smooth edge, and its single points have its search for lower electronic states. The slab's runs have no spin, though r²SCAN+rVV10 would lower the clean one's free energy at this smearing by 0.10 eV by making it magnetic, which is probably an artefact.", "slab": "The slab was cut from the bulk crystal, with 4 atomic layers. The lowest 2 are held at the bulk's places. Its cell has 64 Rh, and one adsorbate on one side, which is 1.01 per nm².", "search": "The learned potential PET-MAD with D3 and another learned potential proposed poses from 208 starts and 48 further moves. DFT took a few steps in 6 trials, and went on to relax 2. The search was for the whole molecule, and didn't look for its reactions, whose products may lie much lower. Starts were put in contact, so a barrier may lie between the gas and a structure here.", "known_errors": "Against 21 measured energies of atoms, CH₃, CO and NO on late transition metals, most at a higher coverage than ours, r²SCAN+rVV10 failed our check. It missed them by 0.55 eV on average (23% of their mean), always binding too strongly, and changes between like cases by 0.14 eV (38%). The other methods' errors in the energies were 20% in rev-vdW-DF2, 8% in vdW-DF2 and 8% in RPBE. For CO and NO alone r²SCAN+rVV10's error was 51%, and it put CO on another site on 4 of 5 metals where it is measured on top. None of those adsorbates had Si. Against the RPA on its own structures, on Cu, Ru, Mo and TiN, r²SCAN+rVV10 bound molecules more strongly by 0.42 eV on average (44%, in 38 cases), and atoms and radicals by 0.45 eV (12%, in 17). rev-vdW-DF2 did so by 21% and 13%. In 70 random cases, two searches that were at least as thorough as this one differed by over 0.05 eV in five (by up to 1.2 eV, or about 50%), and in a sixth only one of them found a minimum with the molecule whole. So a lower structure is missed in a few per cent or more. In 25 cases, 1.3 to 2 times the area moved the energy by 0.02 eV on average (1%), and 0.19 at most. On ten metallic faces two more held layers moved CO's and O's energies by 0.06 eV on average (2%), and by 0.13 at most.", "outcome": "No start stayed whole when DFT relaxed it, even one that began with no bond to the surface, so there is no value for the whole adsorbate. The rest is for the lowest product of those starts or of the same at other sites, which needn't be the lowest that there is.", "energy_of_that_product_eV": {"r²SCAN+rVV10": -3.9, "rev-vdW-DF2": -3.46, "vdW-DF2": -1.84, "RPBE": -2.68}, "agreement": "The 4 functionals agree on the sign. They span 2.06 eV, or 53% of r²SCAN+rVV10's value.", "in_r²SCAN+rVV10": {"geometry": {"about": "A bond here is a distance within 0.4 Å of the sum of two covalent radii, or 0.3 Å with H.", "binding": "It is split into SiH (bonded to the surface's Rh) and 3 × H (bonded to the surface's Rh). Within the adsorbate 3 Si–H bonds opened.", "bonds_to_the_surface": {"adsorbate Si (which had bonds to 4 H) to surface Rh": {"ang": [2.28, 2.28, 2.28], "bond_index_ICOBI": [0.66, 0.66, 0.66]}, "adsorbate H (which had bonds to 1 Si) to surface Rh": {"ang": [1.77, 1.78, 1.78, 1.87, 1.87, 1.88, 1.88, 1.89, 1.89], "bond_index_ICOBI": [0.28, 0.27, 0.27, 0.21, 0.21, 0.21, 0.21, 0.21, 0.21]}}, "height_of_its_lowest_Si_over_the_outermost_Rh_ang": 1.7, "its_most_changed_bonds_free_and_adsorbed_ang": {"Si–H": [[1.481, 1.492]]}, "largest_move_in_the_slab_but_for_H_ang": {"Rh": 0.11}, "shortest_distance_to_its_periodic_images_ang": 5.33}, "rVV10's_term_within_the_whole_eV": -0.34, "bader_charges_e": {"net_on_the_adsorbate's_atoms": 0.58, "at_its_closest_bonds_before_and_after": {"adsorbate Si (which had bonds to 4 H)": [2.77, 1.77], "adsorbate H (which had bonds to 1 Si)": [-0.69, -0.18], "surface Rh": [-0.06, -0.34]}}, "dipole_of_the_free_adsorbate_debye": 0.0, "work_function_clean_and_covered_eV": [5.23, 5.04], "d_band_centre_of_the_clean_site_from_the_fermi_level_eV": {"Rh": -1.91}, "structure": {"about": "In Å, from the slab's nearest atom, with z along the outward normal.", "cell_ang": [[10.714, 0.0, 0.0], [-5.357, 9.279, 0.0], [0.0, 0.0, 23.0]], "adsorbate": ["Si -1.38 0.80 1.62", "H 1.30 -0.75 0.95", "H -1.38 3.90 0.93", "H -1.39 0.80 3.12", "H -4.07 -0.75 0.93"], "nearest_atoms_of_the_slab": ["Rh 0.00 0.00 0.00", "Rh -1.38 2.39 -0.01", "Rh -2.76 0.00 -0.01", "Rh -2.75 4.69 -0.08", "Rh -5.43 0.04 -0.08", "Rh -4.06 -2.33 -0.08", "Rh -0.01 4.68 -0.08", "Rh 1.31 -2.33 -0.08", "Rh 2.67 0.03 -0.08", "Rh -6.73 -2.30 -0.10", "Rh -1.38 -2.33 -0.10", "Rh 1.33 2.36 -0.10", "Rh -4.10 2.37 -0.10", "Rh -1.37 5.43 -2.25", "Rh -5.39 -1.53 -2.25", "Rh -2.71 3.10 -2.25", "Rh -4.04 0.79 -2.25", "Rh -0.03 3.10 -2.25", "Rh -2.70 -1.52 -2.25", "Rh -0.04 -1.52 -2.25", "Rh 1.30 0.79 -2.25", "Rh 2.64 -1.53 -2.26", "Rh -1.37 0.79 -2.23"]}}, "as_the_other_functionals_relaxed_it": {"rev-vdW-DF2": {"lattice_longer_by_percent": 0.6, "bond_from_its_Si_to_Rh_ang": 2.29}, "vdW-DF2": {"lattice_longer_by_percent": 4.3, "bond_from_its_Si_to_Rh_ang": 2.33}, "RPBE": {"lattice_longer_by_percent": 1.7, "bond_from_its_Si_to_Rh_ang": 2.3}}, "orbital_levels_from_the_vacuum_eV": {"about": "An empty level within 1.2 eV of the vacuum is left out.", "r²SCAN+rVV10": {"free_adsorbate": {"highest_filled": -8.83}}}, "runs_below": "They are those on the slab with its adsorbate, and any that ran out of memory. The references' had like inputs, and are left out with their warnings. The first steps were stopped after six on purpose, which the DFT code can call a failure.", "run_times": ["relaxations with a learned potential, and not DFT (69 atoms): 33 s on one shared H100.", "search for poses with the learned potential PET-MAD-S 1.6.0 and D3 (69 atoms): 1,263 s on 16 vCPUs (AMD EPYC).", "r²SCAN+rVV10 first steps from several poses in the DFT code, 2 runs (69 atoms): 242 to 720 s each on 8 vCPUs (AMD EPYC, Intel Xeon).", "r²SCAN+rVV10 relaxation, 2 runs (69 atoms): 310 to 495 s each on 8 vCPUs (AMD EPYC).", "r²SCAN+rVV10 single point (69 atoms): 782 s on 8 vCPUs (AMD EPYC).", "rev-vdW-DF2 relaxation (69 atoms): 131 s on 8 vCPUs (AMD EPYC).", "rev-vdW-DF2 single point (69 atoms): 113 s on 8 vCPUs (AMD EPYC).", "vdW-DF2 relaxation (69 atoms): 120 s on 8 vCPUs (AMD EPYC).", "vdW-DF2 single point (69 atoms): 114 s on 8 vCPUs (AMD EPYC).", "RPBE relaxation (69 atoms): 90 s on 8 vCPUs (AMD EPYC).", "RPBE single point (69 atoms): 95 s on 8 vCPUs (AMD EPYC)."]}